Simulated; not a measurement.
{"formula": "ZrPd6Ag", "space_group": "P4/mmm", "property": "electric field gradients and quadrupole couplings", "method": {"name": "r²SCAN", "program": "our DFT code", "known_error": "In our tests on 74 crystals, 83 quadrupole couplings of various elements lay typically 10% from the measured ones, and within 25% four times in five, though small ones can be far off."}, "notes": ["The gradients are for atoms at rest. Vzz is the tensor's principal value of largest size. A coupling is the size of eQVzz/h, for the isotope's tabulated quadrupole moment Q (Stone, IAEA, INDC(NDS)-0833, 2021). A site's number counts its element's sites in the structure's order."], "caution": "Some of these results are doubtful; see the notes after them.", "values": {"sites": {"Zr": {"Vzz_1e21_V_per_m2": -3.19, "asymmetry": 0.0, "isotope": "91Zr", "quadrupole_coupling_size_MHz": 13.6, "highest_NQR_line_MHz": 4.07}, "Pd1": {"Vzz_1e21_V_per_m2": 11.4, "asymmetry": 0.14, "Vzz_axis": "at right angles to c (towards a neighbouring Zr)", "isotope": "105Pd", "quadrupole_coupling_size_MHz": 182, "highest_NQR_line_MHz": 54.4}, "Pd2": {"Vzz_1e21_V_per_m2": -5.25, "asymmetry": 0.13, "Vzz_axis": "at right angles to c", "isotope": "105Pd", "quadrupole_coupling_size_MHz": 83.8, "highest_NQR_line_MHz": 25.0}, "Ag": {"Vzz_1e21_V_per_m2": 1.31, "asymmetry": 0.0}}}, "structure": {"cell": {"a": 5.638, "c": 3.964}, "sites": [["Zr", "1a", 0, 0, 0], ["Pd", "2f", 0, 0.5, 0], ["Pd", "4k", 0.2486, 0.2486, 0.5], ["Ag", "1c", 0.5, 0.5, 0]], "relaxed_in": "r²SCAN", "starting_structure": "a guess, made by putting other elements into another crystal's structure, and relaxing or resizing it with learned potentials"}, "ground_state": {"method": "r²SCAN", "program": "our DFT code", "energy_above_hull_meV_per_atom": 9, "magnetic_order": "none"}, "notes_on_the_results": {"notes": ["By Löwdin's projections, Pd1's d orbitals hold 9.36 electrons, and dxy + dx²−y² − (dxz + dyz)/2 − dz² is +0.09, with z along the axis of Vzz; Pd2's d orbitals hold 9.36 electrons, and dxy + dx²−y² − (dxz + dyz)/2 − dz² is −0.01, with z along the axis of Vzz. These counts move charge from anions to cations, so they compare only between sites with like neighbours, and to about 0.03 electron. A positive imbalance makes Vzz more positive, but uneven p orbitals, which aren't counted, often outweigh it.", "The gradient at Pd1 and Pd2 is what is left of large parts that cancel. In our repeats of gradients over 0.3 × 10²¹ V/m² that passed our other checks, our DFT code's and VASP's sizes differed by over a quarter at 3 of 36 sites of Pd and 12 of 55 of Pt.", "At Zr and Ag, a coarser mesh of k-points may change the gradient by up to a quarter, or by 0.04 × 10²¹ V/m² where it is small."]}, "run_times": {"this_property": ["Our DFT code, r²SCAN single point with electric field gradients (8 atoms, 3,146 k-points): 18 s on 16 vCPUs (AMD EPYC).", "Our DFT code, r²SCAN single point with electric field gradients (8 atoms, 1,408 k-points): 28 s on 4 vCPUs (AMD EPYC).", "Our DFT code, r²SCAN single point (8 atoms, 686 k-points): 25 s on 4 vCPUs (AMD EPYC).", "Together these used 8.3 vCPU-minutes."]}}